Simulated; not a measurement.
{"formula": "Cu2AgGa8", "space_group": "C2/m", "property": "electric field gradients and quadrupole couplings", "method": {"name": "r²SCAN", "program": "dft", "known_error": "In our tests on 74 crystals, 83 quadrupole couplings of various elements lay typically 10% from the measured ones, and within 25% four times in five, though small ones can be far off."}, "notes": ["The gradients are for atoms at rest. Vzz is the tensor's principal value of largest size. A coupling is the size of eQVzz/h, for the isotope's tabulated quadrupole moment Q (Stone, IAEA, INDC(NDS)-0833, 2021). A site's number counts its element's sites in the structure's order."], "caution": "Some of these results are doubtful; see the notes after them.", "structure": {"cell": {"a": 11.159, "b": 7.176, "c": 4.911, "beta": 103.04}, "sites": [["Cu", "4i", 0.2248, 0, 0.3027], ["Ag", "2a", 0, 0, 0], ["Ga", "4i", 0.1974, 0, 0.7849], ["Ga", "4i", 0.4151, 0, 0.1395], ["Ga", "8j", 0.1069, 0.2812, 0.3981]], "relaxed_in": "r²SCAN", "starting_structure": "a calculated one from the Alexandria database"}, "values": {"sites": {"Cu": {"Vzz_1e21_V_per_m2": 1.5, "asymmetry": 0.65, "Vzz_axis": "along b", "isotope": "63Cu", "quadrupole_coupling_size_MHz": 7.97, "highest_NQR_line_MHz": 4.25}, "Ag": {"Vzz_1e21_V_per_m2": -9.39, "asymmetry": 0.17}, "Ga1": {"Vzz_1e21_V_per_m2": 9.38, "asymmetry": 0.96, "isotope": "69Ga", "quadrupole_coupling_size_MHz": 38.8, "highest_NQR_line_MHz": 22.2}, "Ga2": {"Vzz_1e21_V_per_m2": -7.32, "asymmetry": 0.74, "isotope": "69Ga", "quadrupole_coupling_size_MHz": 30.3, "highest_NQR_line_MHz": 16.4}, "Ga3": {"Vzz_1e21_V_per_m2": 3.97, "asymmetry": 0.81, "isotope": "69Ga", "quadrupole_coupling_size_MHz": 16.4, "highest_NQR_line_MHz": 9.05}}}, "ground_state": {"method": "r²SCAN", "program": "dft", "energy_above_hull_meV_per_atom": 144, "magnetic_order": "none"}, "notes_on_the_results": {"notes": ["By Löwdin's projections, Cu's d orbitals hold 9.69 electrons, and dxy + dx²−y² − (dxz + dyz)/2 − dz² is −0.04, with z along the axis of Vzz. These counts move charge from anions to cations, so they compare only between sites with like neighbours, and to about 0.03 electron. A positive imbalance makes Vzz more positive, but uneven p orbitals, which aren't counted, often outweigh it.", "At Ag, Ga1, Ga2 and Ga3, a coarser mesh of k-points may change the gradient by up to a quarter, or by 0.04 × 10²¹ V/m² where it is small.", "Where the asymmetry is near 1, Vzz's sign and axis say little."]}, "run_times": {"this_property": ["r²SCAN single point with electric field gradients, 2 runs (11 atoms): 13 s (480 k-points) and 38 s (1,050 k-points) on 16 vCPUs.", "r²SCAN single point (11 atoms, 480 k-points): 35 s on 16 vCPUs (Intel Xeon).", "Together these used 23 vCPU-minutes."]}}